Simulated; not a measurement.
{"formula": "Zr8Al", "space_group": "I4/mmm", "property": "optical response and colour of a metal", "method": {"name": "r²SCAN", "program": "dft", "known_error": "In our tests on 21 metals, its reflectance near 633 nm missed the measured one by 4 percentage points in the median, but by 19 to 28 in copper, TiN and AuAl₂, and in an earlier test by 38 in VN."}, "notes": ["The spectrum is that of independent particles, without local fields or spin–orbit coupling. The free electrons' damping isn't calculated, but taken as 0.1 eV. The transitions between bands are smeared by 0.1 eV, and their lifetimes, which would smooth peaks and dips, are left out.", "A reflectance is a flat surface's at normal incidence, and the colour is that of its mirror reflection in daylight. They and ε are means over polarisations. The film is free-standing and has that mean ε, and the sunlight is AM1.5G. The sphere is far smaller than the wavelength, and a value for a range is a mean over photon energy.", "The lowest plasmon is taken as the first energy at which ε₁ rises through zero with an ε₂ under 2, or under 5 if that zero is sharp. The strongest peak of energy loss can lie far higher. Over 8 eV ε₁ often grazes zero, so the plasmon can be many eV wide, and another zero could have counted. Its energy hasn't been tested against measurement."], "structure": {"cell": {"a": 9.642, "c": 4.327}, "sites": [["Zr", "8h", 0.3383, 0.3383, 0], ["Zr", "8i", 0.3308, 0, 0], ["Al", "2a", 0, 0, 0]], "relaxed_in": "r²SCAN", "starting_structure": "a calculated one from the Alexandria database"}, "values": {"unscreened_plasma_energy_of_free_electrons_eV": 3.07, "polarisation_of_plasmon_and_onset": "none, as they are those of the mean ε", "lowest_plasmon_eV": 16.21, "interband_onset_eV": null, "reflectance_percent": {"450 nm": 53, "550 nm": 57, "633 nm": 59, "650 nm": 61}, "permittivity_at_633_nm": {"ε1": -5.6, "ε2": 19}, "interband_ε2": {"0.5 eV": 122, "0.75 eV": 83, "1 eV": 57, "1.25 eV": 36, "1.5 eV": 29, "2 eV": 19, "3 eV": 16, "5 eV": 7.1}, "plasmonic_quality_−ε1/ε2_at_633_nm": 0.29, "colour_CIELAB": {"L*": 80, "a*": 2, "b*": 4, "C*": 4}, "sunlight_absorbed_by_an_opaque_piece_percent": 36, "daylight_through_a_10_nm_film_percent": 24, "width_of_hyperbolic_range_eV": 0.0, "absorption_of_a_small_sphere_in_water_um2_per_um3": {"400 to 700 nm": 15, "700 to 1350 nm": 4.1}, "mean_interband_ε2_from_800_to_2500_nm": 60}, "ground_state": {"method": "r²SCAN", "program": "dft", "energy_above_hull_meV_per_atom": 47, "magnetic_order": "none"}, "notes_on_the_results": {"notes": ["The free electrons' plasma energy is 3.07 eV (3.1 across c and 3.0 along c). With the transitions between bands, the lowest plasmon lies at 16.21 eV, where the mean ε₁ rises through zero and ε₂, with the free electrons' part, is 0.41.", "The mean ε₂ of the transitions between bands is already over 1 at 0.3 eV, the lowest energy that is looked at, so no onset is given. A clear window, in which it stays under 1 just above the plasmon, is looked for only where the plasmon lies under 5 eV.", "At 633 nm, depending on the polarisation, it reflects 61% across c and 57% along c, a contrast of 4 points.", "The absorption of a small sphere of it in water has no strong, clear peak between 0.5 and 5 eV, but rises to 69 μm² per μm³ by 5 eV. The sphere's plasmon needs ε₁ near −3.5 and a small ε₂."]}, "run_times": {"this_property": ["r²SCAN single point with independent-particle optics (9 atoms, 320 k-points, 80-point k-mesh for the optics, 148 bands, k·p interpolation between the k-points): 66 s on 4 vCPUs (AMD EPYC)."]}}